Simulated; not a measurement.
{"formula": "BaCaMn2Cl8", "space_group": "P-3", "property": "refractive index and optical absorption", "method": {"name": "r²SCAN+U+rVV10 by independent particles, moved to HSE06's gap, without excitons, local fields, phonons or spin–orbit coupling", "program": "dft", "known_error": "We have no test on magnets, and in our tests on 54 other crystals with direct gaps over 1.2 eV, it missed the refractive index measured below the gap by 3% on average."}, "notes": ["In a magnet one shift for all transitions is crude, and those within an ion's own shell, which colour many such crystals, are missing.", "The onsets share the error of HSE06's gap. We have no test on such salts of divalent manganese, and in our tests on ten ionic halides without moments, to which it gave 4 to 6 eV, HSE06 was 1.1 to 2.6 eV narrower than the measured band gap.", "The remaining notes are on the crystal's structure and ground state.", "In our tests on five chlorides and bromides, the gap in r²SCAN with a U was up to 1.5 eV too narrow.", "r²SCAN+U+rVV10 can choose the wrong magnetic order, or give one to a crystal that really has none."], "caution": "The crystal's structure or ground state is in some doubt; see the notes after the results.", "values": {"refractive_index_at_long_wavelengths": 1.74, "electronic_permittivity": 3.03, "refractive_index_at_589_nm": 1.77, "birefringence_at_long_wavelengths": 0.003, "birefringence_at_589_nm": 0.002, "abbe_number": 40, "onset_of_direct_absorption_at_1_per_μm_eV": 5.61, "onset_above_band_gap_eV": 0.16, "onset_of_direct_absorption_at_10_per_μm_eV": 6.48, "direct_absorption_at_589_nm_per_μm": 0, "efficiency_of_an_ideal_solar_cell_0.5_μm_thick_by_direct_absorption_percent": 0.0}, "structure": {"cell": {"a": 6.378, "c": 9.174}, "sites": [["Ba", "1a", 0, 0, 0], ["Ca", "1b", 0, 0, 0.5], ["Mn", "2d", "1/3", "2/3", 0.2551], ["Cl", "2d", "1/3", "2/3", 1], ["Cl", "6g", 0.0267, 0.3303, 0.6926]], "relaxed_in": "r²SCAN+U+rVV10 (U = 1.7 eV on Mn)", "starting_structure": "a calculated one from the Alexandria database"}, "ground_state": {"method": "r²SCAN+U+rVV10", "program": "dft", "energy_above_hull_meV_per_atom": 114, "magnetic_order": "antiferromagnetic", "kind_of_order_is_decided_in_this_method": false}, "notes_on_the_results": {"notes": ["Every transition is moved up by 0.85 eV, which makes the least direct gap 5.47 eV, as in HSE06. That is also its band gap, to within 0.02 eV.", "The transition across r²SCAN+U+rVV10's least direct gap is forbidden or nearly so: its Kane energy 2|p|²/m is under 0.01 eV. The first transition at that point whose mean Kane energy is 1 eV or more lies 1.37 eV higher.", "The polarisations' onsets lie close together: their spread, from where one reaches 1 per μm to where all do, is 0.03 eV.", "Up to 12 eV, the mean ε₂, smoothed by 0.1 eV, has peaks of 3.5 at 7.3 eV, 3.7 at 9.4 eV and 3.7 at 10.2 eV.", "The remaining notes are on the crystal's structure and ground state.", "The magnetic order is undecided, since the lowest states are too close to rank with confidence.", "The gap depends on the order: in r²SCAN+U+rVV10 and on the same k-points, another state, with a net moment of 10.0 μB per formula unit, has a gap that is 0.11 eV narrower."]}, "run_times": {"this_property": ["HSE06 single point with band energies (24 atoms, 9 k-points, bands at 4 k-points, spin-polarised): 1.7 min on 16 vCPUs (Intel Xeon).", "r²SCAN+U+rVV10 single point with independent-particle optics (24 atoms, 75 k-points, 262 bands, k·p interpolation between the k-points, spin-polarised): 5.1 min on 16 vCPUs (Intel Xeon).", "r²SCAN+U+rVV10 single point with independent-particle optics (24 atoms, 75 k-points, 1 k-point for the optics, 105 empty bands, spin-polarised): 64 s on 16 vCPUs (Intel Xeon).", "Together these used 2.1 vCPU-hours."]}}